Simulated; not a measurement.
{"formula": "C15H17N3O4", "space_group": "P-1", "property": "refractive index and optical absorption", "method": {"name": "r²SCAN+rVV10 by independent particles, moved to HSE06's gap, without excitons, local fields, phonons or spin–orbit coupling", "program": "dft", "known_error": "In our tests on three crystals of molecules or rare-gas atoms the refractive index was 6 to 9% too high, partly because their relaxed cells are denser than the measured ones."}, "notes": ["Local fields, which are strong in a molecule or a molecular ion, would lower the index most along its bonds, and can halve the birefringence, though they hardly changed a carbonate's.", "The onsets rest on HSE06's gap, which is too narrow in such crystals, and leave out excitons, which lower a real edge and so take back much of that error, or reverse it. In our two tests, that gap lay 0.3 and 0.4 eV above the measured edge of absorption.", "Coordinates of k are in the reciprocal axes of the conventional cell.", "The remaining notes are on the crystal's structure and ground state.", "In a crystal of molecules, the gap in r²SCAN+rVV10 was typically 35 to 45% narrower than by G₀W₀ in our tests."], "structure": {"cell": {"a": 4.835, "b": 10.979, "c": 13.434, "alpha": 94.09, "beta": 89.06, "gamma": 97.84}, "sites": [["C", "2i", 0.0207, 0.3497, 0.3978], ["C", "2i", 0.027, 0.1304, 0.3962], ["C", "2i", 0.0415, 0.3864, 0.1383], ["C", "2i", 0.0724, 0.769, 0.6416], ["C", "2i", 0.1022, 0.7503, 0.2999], ["C", "2i", 0.1956, 0.7482, 0.9884], ["C", "2i", 0.2141, 0.3674, 0.4745], ["C", "2i", 0.2231, 0.1486, 0.4717], ["C", "2i", 0.2261, 0.8631, 0.0418], ["C", "2i", 0.3256, 0.79, 0.3722], ["C", "2i", 0.3225, 0.2678, 0.5118], ["C", "2i", 0.3184, 0.0785, 0.1617], ["C", "2i", 0.4271, 0.8798, 0.1156], ["C", "2i", 0.4638, 0.7075, 0.412], ["C", "2i", 0.472, 0.3165, 0.919], ["H", "2i", 0.0442, 0.9622, 0.6351], ["H", "2i", 0.0537, 0.5712, 0.6316], ["H", "2i", 0.0959, 0.4593, 0.0876], ["H", "2i", 0.1432, 0.5965, 0.818], ["H", "2i", 0.0964, 0.9312, 0.0256], ["H", "2i", 0.1779, 0.184, 0.7777], ["H", "2i", 0.0996, 0.0447, 0.1763], ["H", "2i", 0.2216, 0.7839, 0.7021], ["H", "2i", 0.2143, 0.3818, 0.1879], ["H", "2i", 0.1938, 0.3894, 0.8373], ["H", "2i", 0.2835, 0.4597, 0.5065], ["H", "2i", 0.3004, 0.0697, 0.5001], ["H", "2i", 0.3518, 0.4893, 0.935], ["H", "2i", 0.344, 0.1113, 0.087], ["H", "2i", 0.3668, 0.8881, 0.3922], ["H", "2i", 0.39, 0.1528, 0.2168], ["H", "2i", 0.4066, 0.6114, 0.3858], ["O", "2i", 0.0057, 0.7318, 0.9159], ["O", "2i", 0.022, 0.1569, 0.7267], ["O", "2i", 0.0353, 0.6426, 0.2679], ["O", "2i", 0.5108, 0.0163, 0.8263], ["N", "2i", 0.3269, 0.4054, 0.8965], ["N", "2i", 0.3427, 0.6586, 0.0054], ["N", "2i", 0.4213, 0.2083, 0.8643]], "relaxed_in": "r²SCAN+rVV10", "starting_structure": "a measured one from the Crystallography Open Database"}, "values": {"refractive_index_at_long_wavelengths": 1.77, "electronic_permittivity": 3.12, "refractive_index_at_589_nm": 1.83, "refractive_index_at_589_nm_by_polarisation": {"at 46° from c": 1.5, "at 20° from b": 1.85, "at 42° from a": 2.09}, "birefringence_at_long_wavelengths": 0.491, "birefringence_at_589_nm": 0.586, "abbe_number": 15, "onset_of_direct_absorption_at_1_per_μm_eV": 3.61, "onset_above_band_gap_eV": 0.09, "onset_of_direct_absorption_at_10_per_μm_eV": 3.87, "direct_absorption_at_589_nm_per_μm": 0, "efficiency_of_an_ideal_solar_cell_0.5_μm_thick_by_direct_absorption_percent": 0.8}, "ground_state": {"method": "r²SCAN+rVV10", "program": "dft", "energy_above_hull_meV_per_atom": 193, "magnetic_order": "none"}, "notes_on_the_results": {"notes": ["Every transition is moved up by 0.82 eV, which makes the least direct gap 3.61 eV, as in HSE06. The band gap in HSE06 is 3.52 eV, and without phonons nothing is absorbed between the two.", "The transition across r²SCAN+rVV10's least direct gap, at the zone-boundary point k = (0.5, 0, 0.5), is weak: its Kane energy 2|p|²/m is 0.33 eV, as a mean over polarisations. The first transition at that point whose mean Kane energy is 1 eV or more lies 0.27 eV higher.", "Some polarisation reaches 1 per μm at 3.61 eV, and at 4.76 eV all of them do, a spread of 1.15 eV. The first polarisation lies at 40° from c and the last at 18° from c, 24° apart. In between, the strongest absorption falls back to 0.04 per μm, at 4.54 eV.", "Up to 11 eV, the mean ε₂, smoothed by 0.1 eV, has peaks of 2.9 at 4.0 eV, 3.3 at 4.3 eV, 2.8 at 5.6 eV and 2.5 at 7.1 eV.", "The remaining notes are on the crystal's structure and ground state.", "Its volume ends 9% smaller than in the measured structure from which it began. The calculation leaves out thermal and zero-point expansion."]}, "run_times": {"this_property": ["HSE06 single point with band energies (78 atoms, 12 k-points, bands at 4 k-points): 72 s on 32 vCPUs (Intel Xeon).", "r²SCAN+rVV10 single point with independent-particle optics (78 atoms, 24 k-points, 294 bands, k·p interpolation between the k-points): 83 s on 16 vCPUs (Intel Xeon).", "r²SCAN+rVV10 single point with independent-particle optics (78 atoms, 24 k-points, 1 k-point for the optics, 106 empty bands): 31 s on 16 vCPUs (AMD EPYC).", "Together these used 69 vCPU-minutes."]}}